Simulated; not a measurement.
{"series": "Core levels of the products of the adsorption of C2H4 on H-ended Si", "what_changes": "the face", "about": "These values are gathered from the members' own records, and the series may have further members that aren't given here. A pair of members is compared in the methods that have both. The methods disagree on it if two put it in opposite orders, each by more than any stated margin, and it's otherwise too close to tell if one is within that margin. Signs are counted likewise. A percentage is null where the mean size is within the margin. Agreement between methods doesn't show that they're right.", "quantities": [{"quantity": "C 1s binding energy from the clean face's vacuum level, in eV", "methods_and_checks": ["Plane-wave PAW DFT in VASP 6.6.1, as the difference of total energies with and without a core hole, corrected on a surface for the hole's periodic images. Each functional takes the same structure, which r²SCAN+rVV10 in our DFT code relaxed, mostly from a learned potential's proposal. Each element's binding energies are tied to one measured line, so the functionals' agreement on their size shows little, and it's their changes between members that test them. The runs have a frozen core, and on our test molecules r²SCAN's 2p shifts of Al, Si, P and S were on average 6 to 7% larger than all-electron PySCF's, by up to 0.6 eV, and some metals' were off by as large a share or more. A small shift whose initial- and final-state parts nearly cancel can be off by a larger one. A member with unlike atoms of an element gives the sort that its note names. Unless the quantity names an element, that atom can be of another element from one member to the next, as the one that binds comes first. Outside metals each face has its own zero, its vacuum level, so a change of binding energy between faces includes that of their potentials, and spectra wouldn't show it as it stands. Members can differ in their site and coverage, and their own records have the known errors."], "members": [{"member": "Si(100)-(2×1), with one H on each dimer atom", "note": "1s of C in C2H5, bonded to 2 H and C, and to Si of the surface", "r²SCAN": 288.77, "HSE06": 288.78, "PBEsol": 288.83}, {"member": "Si(110), with one H on each top Si atom", "note": "1s of C in C2H5, bonded to 2 H and C, and to Si of the surface", "r²SCAN": 288.57, "HSE06": 288.59, "PBEsol": 288.64}, {"member": "Si(111), with one H on each top Si atom", "note": "1s of C in C2H5, bonded to 2 H and C, and to Si of the surface", "r²SCAN": 288.78, "HSE06": 288.8, "PBEsol": 288.84}], "agreement": {"margin": 0.1, "all methods": {"on_each_member's_sign": {"agree": 3, "disagree": 0}, "on_each_pair's_order": {"agree": 2, "disagree": 0, "too_close_to_tell": 1}}, "HSE06 against r²SCAN": {"on_each_member's_sign": {"agree": 3, "disagree": 0}, "on_each_pair's_order": {"agree": 2, "disagree": 0, "too_close_to_tell": 1}, "mean_difference": 0.0167, "mean_absolute_difference_as_percent_of_the_mean_size": 0.0, "mean_absolute_difference_in_changes_between_members_as_percent_of_their_mean_size": 4.8}, "PBEsol against r²SCAN": {"on_each_member's_sign": {"agree": 3, "disagree": 0}, "on_each_pair's_order": {"agree": 2, "disagree": 0, "too_close_to_tell": 1}, "mean_difference": 0.0633, "mean_absolute_difference_as_percent_of_the_mean_size": 0.0, "mean_absolute_difference_in_changes_between_members_as_percent_of_their_mean_size": 4.8}}}, {"quantity": "shift from free C2H4's C bonded to 2 H and C, in eV", "methods_and_checks": ["Plane-wave PAW DFT in VASP 6.6.1, as the difference of total energies with and without a core hole, corrected on a surface for the hole's periodic images. Each functional takes the same structure, which r²SCAN+rVV10 in our DFT code relaxed, mostly from a learned potential's proposal. Each element's binding energies are tied to one measured line, so the functionals' agreement on their size shows little, and it's their changes between members that test them. The runs have a frozen core, and on our test molecules r²SCAN's 2p shifts of Al, Si, P and S were on average 6 to 7% larger than all-electron PySCF's, by up to 0.6 eV, and some metals' were off by as large a share or more. A small shift whose initial- and final-state parts nearly cancel can be off by a larger one. A member with unlike atoms of an element gives the sort that its note names. Unless the quantity names an element, that atom can be of another element from one member to the next, as the one that binds comes first. Outside metals each face has its own zero, its vacuum level, so a change of binding energy between faces includes that of their potentials, and spectra wouldn't show it as it stands. Members can differ in their site and coverage, and their own records have the known errors."], "members": [{"member": "Si(100)-(2×1), with one H on each dimer atom", "note": "1s of C in C2H5, bonded to 2 H and C, and to Si of the surface; counted from free C2H4's C bonded to 2 H and C", "r²SCAN": -2.06, "HSE06": -2.07, "PBEsol": -2.1}, {"member": "Si(110), with one H on each top Si atom", "note": "1s of C in C2H5, bonded to 2 H and C, and to Si of the surface; counted from free C2H4's C bonded to 2 H and C", "r²SCAN": -2.26, "HSE06": -2.26, "PBEsol": -2.29}, {"member": "Si(111), with one H on each top Si atom", "note": "1s of C in C2H5, bonded to 2 H and C, and to Si of the surface; counted from free C2H4's C bonded to 2 H and C", "r²SCAN": -2.05, "HSE06": -2.05, "PBEsol": -2.09}], "agreement": {"margin": 0.1, "all methods": {"on_each_member's_sign": {"agree": 3, "disagree": 0}, "on_each_pair's_order": {"agree": 2, "disagree": 0, "too_close_to_tell": 1}}, "HSE06 against r²SCAN": {"on_each_member's_sign": {"agree": 3, "disagree": 0}, "on_each_pair's_order": {"agree": 2, "disagree": 0, "too_close_to_tell": 1}, "mean_difference": -0.00333, "mean_absolute_difference_as_percent_of_the_mean_size": 0.2, "mean_absolute_difference_in_changes_between_members_as_percent_of_their_mean_size": 4.8}, "PBEsol against r²SCAN": {"on_each_member's_sign": {"agree": 3, "disagree": 0}, "on_each_pair's_order": {"agree": 2, "disagree": 0, "too_close_to_tell": 1}, "mean_difference": -0.0367, "mean_absolute_difference_as_percent_of_the_mean_size": 1.7, "mean_absolute_difference_in_changes_between_members_as_percent_of_their_mean_size": 4.8}}}, {"quantity": "shift from the substrate's own line, of a surface atom that the species has changed, in eV", "methods_and_checks": ["Plane-wave PAW DFT in VASP 6.6.1, as the difference of total energies with and without a core hole, corrected on a surface for the hole's periodic images. Each functional takes the same structure, which r²SCAN+rVV10 in our DFT code relaxed, mostly from a learned potential's proposal. Each element's binding energies are tied to one measured line, so the functionals' agreement on their size shows little, and it's their changes between members that test them. The runs have a frozen core, and on our test molecules r²SCAN's 2p shifts of Al, Si, P and S were on average 6 to 7% larger than all-electron PySCF's, by up to 0.6 eV, and some metals' were off by as large a share or more. A small shift whose initial- and final-state parts nearly cancel can be off by a larger one. A member with unlike atoms of an element gives the sort that its note names. Unless the quantity names an element, that atom can be of another element from one member to the next, as the one that binds comes first. Outside metals each face has its own zero, its vacuum level, so a change of binding energy between faces includes that of their potentials, and spectra wouldn't show it as it stands. Members can differ in their site and coverage, and their own records have the known errors."], "members": [{"member": "Si(100)-(2×1), with one H on each dimer atom", "note": "2p3/2 of surface Si bonded to 3 Si, and to C of the species", "r²SCAN": 0.19, "HSE06": 0.19, "PBEsol": 0.17}, {"member": "Si(110), with one H on each top Si atom", "note": "2p3/2 of surface Si bonded to 3 Si, and to C of the species", "r²SCAN": 0.14, "HSE06": 0.13, "PBEsol": 0.12}, {"member": "Si(111), with one H on each top Si atom", "note": "2p3/2 of surface Si bonded to 3 Si, and to C of the species", "r²SCAN": 0.11, "HSE06": 0.11, "PBEsol": 0.09}], "agreement": {"margin": 0.1, "all methods": {"on_each_member's_sign": {"agree": 2, "disagree": 0, "too_close_to_tell": 1}, "on_each_pair's_order": {"agree": 0, "disagree": 0, "too_close_to_tell": 3}}, "HSE06 against r²SCAN": {"on_each_member's_sign": {"agree": 3, "disagree": 0}, "on_each_pair's_order": {"agree": 0, "disagree": 0, "too_close_to_tell": 3}, "mean_difference": -0.00333, "mean_absolute_difference_as_percent_of_the_mean_size": 2.3, "mean_absolute_difference_in_changes_between_members_as_percent_of_their_mean_size": null}, "PBEsol against r²SCAN": {"on_each_member's_sign": {"agree": 2, "disagree": 0, "too_close_to_tell": 1}, "on_each_pair's_order": {"agree": 0, "disagree": 0, "too_close_to_tell": 3}, "mean_difference": -0.02, "mean_absolute_difference_as_percent_of_the_mean_size": 13.6, "mean_absolute_difference_in_changes_between_members_as_percent_of_their_mean_size": null}}}]}